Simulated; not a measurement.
{"formula": "RbHoTe2", "space_group": "R-3m", "property": "effective masses", "method": {"name": "r²SCAN+rVV10 without spin–orbit coupling or phonons, as the bare bands' conductivity masses, averaged over each edge's carriers at 300 K", "program": "Our DFT code and BoltzTraP2 26.3.1", "known_error": "We have no test with 4f electrons in the core, and in our tests against HSE06 with spin–orbit coupling, r²SCAN's mean masses were 8% off for the electrons of 12 semiconductors and 13% off for the holes of nine, which were mostly too light."}, "notes": ["A carrier's mass is the harmonic mean over directions.", "The distance to the next band is the least at one k-point, among the states within 0.1 eV of the edge.", "Spin–orbit coupling on its heavy atoms can change the masses markedly.", "Real 4f levels, which are left out, can lie within the gap, and then take the place of a band edge.", "Spin–orbit coupling splits a degenerate valence top, and can make the holes' density-of-states mass lighter.", "Coordinates of k are in the reciprocal axes of the conventional cell.", "The remaining notes are on the crystal's structure and ground state.", "Ho is calculated as trivalent, with its 4f electrons held in the core, so their moment and levels are left out. Its PAW file is pslibrary's, regenerated with an added f projector that was set by agreement with VASP.", "The gap in r²SCAN+rVV10 is typically 20 to 30% too narrow, by our tests.", "With spin–orbit coupling a gap in r²SCAN+rVV10 is usually too narrow, so it needn't be nearer the real one than the gap without.", "The ground state's values with spin–orbit coupling are our DFT code's without it, plus the changes that VASP finds in r²SCAN, since our DFT code can't add it with our PAW files that hold 4f electrons in the core."], "caution": "The crystal's structure or ground state is in some doubt; see the notes after the results.", "structure": {"cell": {"a": 4.459, "c": 25.293}, "sites": [["Rb", "3a", 0, 0, 0], ["Ho", "3b", 0, 0, 0.5], ["Te", "6c", 0, 0, 0.2336]], "relaxed_in": "r²SCAN+rVV10", "starting_structure": "a calculated one, made by putting other elements into a structure from the Materials Project or the Crystallography Open Database and relaxing it with the learned potential PET-OMat"}, "values": {"electron_mass_mₑ": 0.48, "electron_masses_by_direction_mₑ": {"in the ab plane": 0.41, "along c": 0.71}, "electron_density_of_states_mass_mₑ": 1.3, "effective_density_of_conduction_states_at_300_K_per_cm3": 3.8e+19, "conduction_bottom_at": "zone-boundary point k = (0, 0.5, 1)", "distance_to_the_next_conduction_band_eV": 1.91, "hole_mass_mₑ": 0.51, "hole_masses_by_direction_mₑ": {"in the ab plane": 0.37, "along c": 2.6}, "hole_density_of_states_mass_mₑ": 1.1, "effective_density_of_valence_states_at_300_K_per_cm3": 2.7e+19, "valence_top_at": "Γ", "distance_to_the_next_valence_band_eV": 0.0}, "ground_state": {"method": "r²SCAN+rVV10", "program": "our DFT code", "energy_above_hull_meV_per_atom": 0, "magnetic_order_without_4f_moments": "none"}, "notes_on_the_results": {"notes": ["Two bands meet at the valence top, to within 5 meV.", "The remaining notes are on the crystal's structure and ground state.", "An estimate puts this formula's other structure higher. It rests on a stored DFT result in our DFT code's r²SCAN, shifted by a fit to the scale of our DFT code's r²SCAN+rVV10. Only the shift depends on a structure that a learned potential relaxed.", "The ground state's band edges weren't searched for again with spin–orbit coupling, so its gap with that may be too wide."]}, "run_times": {"this_property": ["Our DFT code, r²SCAN+rVV10 single point with band energies, 4 runs (4 atoms, 64 k-points): from 11 s (bands at 50 k-points) to 24 s (bands at 251 k-points) on 4 vCPUs (Intel Xeon), summing to 73 s.", "Our DFT code, r²SCAN+rVV10 single point with band energies, 2 runs (4 atoms, 64 k-points, bands at 320 k-points): 7 to 12 s each on 16 vCPUs.", "BoltzTraP2, band interpolation and Boltzmann transport (4 atoms, 4 bands, 712 irreducible k-points): 23 s on 4 vCPUs (AMD EPYC).", "Together these used 11 vCPU-minutes."]}}